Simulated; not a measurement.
{"formula": "WNi12Sn3", "space_group": "P4/mmm", "property": "Bader charges", "method": {"name": "r²SCAN, with Bader's analysis of the density", "program": "our DFT code", "known_error": "In our tests on over 100 crystals, our DFT code's and VASP's mean charges of an element differed by 0.01 e in the median, and by about 0.3 e at most, in perchlorates, where our DFT code's match a calculation with all the electrons."}, "notes": ["A Bader charge is not an oxidation state: in a salt it's usually smaller, and in an alloy it also counts how the atoms share the space.", "Our own script averages the atoms' charges, and gives any maximum of the density on a bond between two like atoms of a non-metal or metalloid to those atoms.", "Electrons between the atoms, as in an electride, count as an atom's unless the density has a maximum there.", "The values leave out spin–orbit coupling."], "values": {"mean_charges_e": {"W": 0.83, "Ni": -0.2, "Sn": 0.54}, "mean_basin_volumes_Å3": {"W": 13.5, "Ni": 11.6, "Sn": 14.9}}, "structure": {"cell": {"a": 3.671, "c": 14.625}, "sites": [["W", "1a", 0, 0, 0], ["Ni", "1c", 0.5, 0.5, 0], ["Ni", "1d", 0.5, 0.5, 0.5], ["Ni", "2h", 0.5, 0.5, 0.244], ["Ni", "4i", 0, 0.5, 0.1163], ["Ni", "4i", 0, 0.5, 0.373], ["Sn", "1b", 0, 0, 0.5], ["Sn", "2g", 0, 0, 0.2488]], "relaxed_in": "r²SCAN", "starting_structure": "a calculated one from the Alexandria database"}, "ground_state": {"method": "r²SCAN", "program": "our DFT code", "energy_above_hull_meV_per_atom": 24, "magnetic_order": "none"}, "run_times": {"this_property": ["Our DFT code, r²SCAN single point with Bader charges (16 atoms, 1,014 k-points): 85 s on 16 vCPUs (AMD EPYC)."]}}